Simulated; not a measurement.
{"formula": "PrCuSn2", "space_group": "Cmcm", "property": "surface energy and work function", "of": {"face": "(1 3 1)", "termination": "Cu, with Sn at 0.45 Å beneath it as cut"}, "method": {"name": "r²SCAN on a slab", "program": "our DFT code", "known_error": "In our r²SCAN tests, work functions were 0.2 eV too low on average and up to 0.7 (37 faces of 16 crystals), and five elements' mean surface energies within 21% of measurement; compounds' are untested."}, "notes": ["The surface stress is rough: in our test on one face of a metal, it went from 0.8 to 1.9 N/m with the mesh and the thickness.", "The cut breaks 14.9 Pr–Sn (3.39 to 3.58 Å), 5.9 Cu–Sn (2.64 to 2.66 Å), 5.9 Pr–Cu (3.46 Å) and 4.5 Sn–Sn (2.80 to 3.19 Å) bonds per nm², for the two new faces together.", "The slab is bare and stoichiometric. A learned potential (PET-OMat) chose its cut and starting positions, from which r²SCAN relaxed it. A reconstruction may have been missed, and no other thickness was tried.", "The values leave out spin–orbit coupling.", "The remaining notes are on the crystal's structure and ground state.", "Pr is calculated as trivalent, with its 4f electrons held in the core, so their moment and levels are left out. Its PAW file is pslibrary's, regenerated with an added f projector that was set by agreement with VASP.", "The ground state's values with spin–orbit coupling are our DFT code's without it, plus the changes that VASP finds in r²SCAN, since our DFT code can't add it with our PAW files that hold 4f electrons in the core."], "values": {"surface_energy_J_per_m2": 0.65, "work_function_eV": 3.98, "tensile_surface_stress_averaged_over_directions_N_per_m": 1.7, "outer_atoms_move_out_from_slab_middle_A": {"Cu": -0.53}}, "structure": {"cell": {"a": 4.465, "b": 18.792, "c": 4.555}, "sites": [["Pr", "4c", 0, 0.1052, 0.25], ["Cu", "4c", 0, 0.3238, 0.25], ["Sn", "4c", 0, 0.4565, 0.25], ["Sn", "4c", 0, 0.7493, 0.25]], "relaxed_in": "r²SCAN", "starting_structure": "a calculated one from the Materials Project", "slab": {"atoms": 32, "thickness_A": 11.4, "surface_cell": {"a": 6.38, "b": 10.68, "gamma": 99.1}}}, "ground_state": {"method": "r²SCAN", "program": "our DFT code", "energy_above_hull_meV_per_atom": 24, "magnetic_order_without_4f_moments": "none"}, "run_times": {"this_property": ["The learned potential PET-OMat, first guess at the structure, which DFT may not use (8 atoms): 7 s on 4 vCPUs (Intel Xeon).", "The learned potential PET-OMat, screening and relaxations of candidate slabs, 3 runs (at most 112 atoms): from 33 s (1 face) to 3.2 min (14 faces) on 16 vCPUs (AMD EPYC), summing to 4.4 min.", "Our DFT code, r²SCAN relaxation in a fixed cell, 3 runs (cell with vacuum): from 29 s (16 atoms, 72 k-points, 5 steps) to 87 s (32 atoms, 24 k-points, 6 steps) on 16 vCPUs (AMD EPYC), summing to 2.6 min.", "Our DFT code, r²SCAN single point, 6 runs: from 18 s (8 atoms, 1,170 k-points) to 83 s (32 atoms, 54 k-points, cell with vacuum) on 16 vCPUs (AMD EPYC), summing to 3.7 min.", "Together these used 2.9 vCPU-hours.", "These runs were for 3 cuts of its faces together."]}}